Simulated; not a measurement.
{"formula": "Ge4Se3S", "space_group": "P-1", "property": "a dopant's or impurity's charge states, levels and formation energy", "of": {"defect": "Er on Ge's site", "site": ["Ge", "2i", 0.2418, 0.616, 0.6208]}, "series": ["Guests on Ge's site in Ge4Se3S (P-1)", "Er on Ge's site in different crystals"], "results": {"r²SCAN+rVV10": {"method": {"name": "r²SCAN+rVV10 supercell at one k-point, searched from several starting structures in PBEsol, corrected for its size, and set against HSE06's band edges, with the energies of the states that are stable or nearly so from a larger supercell of 144 atoms at four k-points, with the 4f electrons of Er held in the core, as many as Er³⁺ has", "program": "VASP 6.6.1 for the supercells and the alignment of the band edges, and our DFT code for the host's permittivities, gap in HSE06 and competing phases, with our own scripts for the search, the relaxations and the size correction", "known_error": "As it's run here, 16 levels of single donors were 0.12 eV from measured ones on average, or 39% of their mean depth. It gave no value for 4 more, which may be the harder ones. The tests of the method as it's run here weren't blind: the calculation, and our rules for which values count, were refined after results on those cases had been seen, though nothing was fitted to them. With earlier builds and no larger supercell, a blind test missed our pass mark on 20 donors, whose depths were 0.15 eV from measured ones on average (75% of the mean depth). Any level at which the 4f shell of Er gains or loses an electron is missing, and so is any charge that needs one. Formation energies were checked only for 8 interstitial 3d metals in Si, and were 0.43 eV (16%) from measured ones on average, and mostly too low.", "formation_energies": "They are VASP's, all raised by 0.03 eV, which is our DFT code's difference from it on single points at a charge of +1, each with its own elements. That is because VASP's PAW files here are lighter."}, "values": {"host_band_gap_in_HSE06_eV": 1.46, "stable_charges": [1, 0], "further_charges_may_be_stable": true, "transition_levels": [{"charges": "+1/0", "rests_on": "a hydrogen-like model with r²SCAN's band mass", "above_valence_band_eV": 1.44, "below_conduction_band_eV": 0.01, "kind": "shallow donor"}], "formation_energy_with_fermi_level_at_valence_band_top_eV": {"+1": 0.65, "0": 2.09}, "formation_energy_with_fermi_level_in_mid_gap_eV": 1.38, "growth_for_these_energies": {"favours_the_defect": "most", "chemical_potentials_from_elements_at_0_K_eV": {"Er": -5.03, "Ge": 0.0}, "in_equilibrium_with": ["the phases into which the crystal would decompose, in its place", "elemental Ge", "solid GeS₂ from the Materials Project", "solid Er₂S₃ from the Materials Project"]}}, "bader_charges": {"method": "Bader's partition of r²SCAN+rVV10's density in our DFT code, on VASP's structures and spins, in units of e. They are usually much smaller than formal charges.", "by_the_cell's_charge": {"+1": {"guest": 1.89, "atom_that_it_replaces": 0.74, "nearest_neighbours": [{"element": "Ge", "count": 2, "mean_charge": 0.62, "in_the_perfect_crystal": 0.74}, {"element": "Se", "count": 4, "mean_charge": -0.79, "in_the_perfect_crystal": -0.68}, {"element": "S", "count": 2, "mean_charge": -0.96, "in_the_perfect_crystal": -0.86}]}}}, "second_code": {"method": "Our DFT code repeated the stable states in r²SCAN+rVV10 as single points on VASP's structures and spins, with its own PAW files and its own energies of the elements. It then searched each for a lower electronic state, with the spin free and the atoms held. The structures, the band edges, any change in a larger supercell and any hydrogen-like estimate are taken from the first calculation, so those aren't checked.", "formation_energy_from_the_elements_in_mid_gap": {"VASP_eV": -3.69, "dft_eV": -3.65, "difference_as_percent": 0.9}, "search_by_charge": {"+1": "It found no state more than 0.05 eV lower."}}}, "HSE06": {"method": {"name": "HSE06 supercell at one k-point, with the atoms relaxed from where r²SCAN+rVV10 left them after a search in PBEsol, and corrected for its size, with r²SCAN+rVV10's changes of energy in a larger supercell of 144 atoms at four k-points, with the 4f electrons of Er held in the core, as many as Er³⁺ has", "program": "Our DFT code, after the semilocal runs in VASP 6.6.1, with our own scripts for the search, the relaxations and the size correction", "known_error": "As it's run here, 19 levels of single donors were 0.10 eV from measured ones on average, or 32% of their mean depth. It gave no value for 1 more, which may be the harder ones. The tests of the method as it's run here weren't blind: the calculation, and our rules for which values count, were refined after results on those cases had been seen, though nothing was fitted to them. With an earlier build of VASP, no larger supercell and the atoms held, a blind test missed our pass mark on 20 donors, whose depths were 0.13 eV from measured ones on average (59% of the mean depth). Any level at which the 4f shell of Er gains or loses an electron is missing, and so is any charge that needs one."}, "values": {"host_band_gap_eV": 1.46, "stable_charges": [1, 0], "further_charges_may_be_stable": true, "transition_levels": [{"charges": "+1/0", "rests_on": "a hydrogen-like model with r²SCAN's band mass", "above_valence_band_eV": 1.45, "below_conduction_band_eV": 0.01, "kind": "shallow donor"}]}}, "DD-RSH-CAM": {"method": {"name": "DD-RSH-CAM supercell at one k-point, with the atoms relaxed from where r²SCAN+rVV10 left them after a search in PBEsol, and corrected for its size, with r²SCAN+rVV10's changes of energy in a larger supercell of 144 atoms at four k-points, with the 4f electrons of Er held in the core, as many as Er³⁺ has", "program": "Our DFT code, after the semilocal runs in VASP 6.6.1, with our own scripts for the search, the relaxations and the size correction", "known_error": "As it's run here, 20 levels of single donors were 0.15 eV from measured ones on average, or 50% of their mean depth, and mostly too deep. The tests of the method as it's run here weren't blind: the calculation, and our rules for which values count, were refined after results on those cases had been seen, though nothing was fitted to them. With an earlier build of VASP, no larger supercell and the atoms held, a blind test missed our pass mark on 17 donors, whose depths were 0.19 eV from measured ones on average (79% of the mean depth). Any level at which the 4f shell of Er gains or loses an electron is missing, and so is any charge that needs one."}, "values": {"host_band_gap_eV": 1.41, "stable_charges": [1, 0], "further_charges_may_be_stable": true, "transition_levels": [{"charges": "+1/0", "rests_on": "a hydrogen-like model with r²SCAN's band mass", "above_valence_band_eV": 1.4, "below_conduction_band_eV": 0.01, "kind": "shallow donor"}]}}}, "agreement": "The functionals r²SCAN+rVV10, HSE06 and DD-RSH-CAM agree that this defect can turn positive (a donor level), and that it is stable at a charge of +1 and 0. A level counts here however deep it is, and needn't dope the crystal. Further charges may be stable in each. The one level that can be compared is (+1/0): r²SCAN+rVV10, HSE06 and DD-RSH-CAM make it shallow by the same hydrogen-like model, and differ by under 1% of the gap. These results aren't independent: the hybrids start from r²SCAN+rVV10's structures and spins, or from each other's, and try no other charge, and r²SCAN+rVV10 takes HSE06's band edges.", "formation_energy_from_the_elements_in_mid_gap": {"about": "The guest comes from its element at 0 K, and any atom that it replaces returns to its own, so no compound limits their chemical potentials. The Fermi level is in the middle of HSE06's gap, and each method has its own lowest charge there. The elements have r²SCAN's structures and magnetic orders in each method, but for weak moments and moves worth under 0.05 eV, and any change that r²SCAN found in a larger supercell is added in each. Unless it's noted otherwise, the r²SCAN and rev-vdW-DF2 values are VASP's, shifted by our DFT code's difference from it on single points in r²SCAN. The HSE06 value comes from the same code and supercells as its levels, with no dispersion forces. The rev-vdW-DF2 value comes from single points in VASP on r²SCAN's structures and spins, at each charge within 0.5 eV of the lowest in r²SCAN. HSE06's and rev-vdW-DF2's formation energies haven't been checked against measurements. The 4f electrons of Er are held in the core, in the metal too, which may move all these values alike by some tenths of an eV.", "r²SCAN+rVV10": {"program": "VASP, shifted towards our DFT code", "charge": 1, "energy_eV": -3.65}, "HSE06": {"program": "our DFT code", "charge": 1, "energy_eV": -3.62, "by_charge_with_fermi_level_at_valence_band_top_eV": {"+1": -4.35}}, "rev-vdW-DF2": {"program": "VASP, shifted towards our DFT code", "charge": 1, "energy_eV": -3.02}, "agreement": {"on_the_sign": "they agree", "spread_eV": 0.63, "spread_as_percent_of_the_mean_size": 18}}, "explaining_quantities": {"about": "These are for the first supercell, and the charges that came out stable, except those whose energy is only an estimate. Each functional relaxes from the last one's structure, and stops once it's predicted to gain under 8 meV more (16 in r²SCAN, after its first step), so distances may be a few hundredths of an Å off its own minimum, or still the last one's. One k-point can split bonds that should be equal, by as much as 6% for a soft centre in a narrow gap, and so a splitting of that size doesn't show a real distortion. A guest's move off its site may be false too. Orbitals are Kohn–Sham ones at the supercell's one k-point, which misses the band edges, and count from that functional's own valence-band top with no correction for the cell's charge, so they aren't transition levels. The nearest atoms needn't all be bonded.", "host_band_edges_on_r²SCAN+rVV10's_structure_with_the_mean_potentials_aligned": {"r²SCAN+rVV10": {"valence_band_top_eV": 0.0, "conduction_band_bottom_eV": 1.1}, "HSE06": {"valence_band_top_eV": -0.16, "conduction_band_bottom_eV": 1.3}}, "host_static_permittivity_in_r²SCAN_principal_values": [17.0, 17.6, 21.9], "r²SCAN+rVV10": {"moments_and_shares": "within VASP's atomic spheres", "nearest_atoms_of_the_replaced_atom_Å": {"S": [2.44], "Se": [2.57, 2.59]}, "by_charge": {"+1": {"nearest_atoms_Å": {"S": [2.72, 3.04], "Se": [2.84, 2.84, 3.05, 3.18], "Ge": [3.11, 3.12]}, "guest_off_its_site_Å": 0.48, "largest_move_of_a_host_atom_Å": 0.24, "the_cell's_moment_μB": 0, "highest_filled_orbital": {"eV": -0.2, "percent_on_the_guest": 1}, "lowest_empty_orbital": {"eV": 1.2, "percent_on_the_guest": 5}}}}, "HSE06": {"moments_and_shares": "Hirshfeld's and Voronoi's, in our DFT code", "nearest_atoms_of_the_replaced_atom_Å": {"S": [2.43], "Se": [2.57, 2.57]}, "by_charge": {"+1": {"nearest_atoms_Å": {"S": [2.73, 3.06], "Se": [2.83, 2.85, 3.07, 3.17], "Ge": [3.14, 3.15]}, "guest_off_its_site_Å": 0.45, "largest_move_of_a_host_atom_Å": 0.23, "the_cell's_moment_μB": 0, "highest_filled_orbital": {"eV": -0.2, "percent_on_the_guest": 1}, "lowest_empty_orbital": {"eV": 1.57, "percent_on_the_guest": 2}}}}, "DD-RSH-CAM": {"moments_and_shares": "Hirshfeld's and Voronoi's, in our DFT code", "nearest_atoms_of_the_replaced_atom_Å": {"S": [2.43], "Se": [2.58, 2.58]}, "by_charge": {"+1": {"nearest_atoms_Å": {"S": [2.73, 3.06], "Se": [2.85, 2.86, 3.07, 3.17], "Ge": [3.15, 3.15]}, "guest_off_its_site_Å": 0.45, "largest_move_of_a_host_atom_Å": 0.23, "the_cell's_moment_μB": 0, "highest_filled_orbital": {"eV": -0.18, "percent_on_the_guest": 1}, "lowest_empty_orbital": {"eV": 1.52, "percent_on_the_guest": 2}}}}}, "structure": {"host": {"relaxed_in": "r²SCAN+rVV10", "relaxed_by": "our DFT code", "cell": {"a": 5.879, "b": 5.879, "c": 11.485, "alpha": 101.76, "beta": 102.22, "gamma": 100.71}, "sites": [["Ge", "2i", 0.1277, 0.246, 0.1248], ["Ge", "2i", 0.2418, 0.616, 0.6208], ["Ge", "2i", 0.2437, 0.8702, 0.3798], ["Ge", "2i", 0.3627, 0.2547, 0.8678], ["Se", "2i", 0.2075, 0.697, 0.1512], ["Se", "2i", 0.2975, 0.8064, 0.8498], ["Se", "2i", 0.3033, 0.2989, 0.3545], ["S", "2i", 0.1889, 0.2112, 0.6502]], "starting_structure": "an ordered model of a disordered alloy, made by putting other elements into a structure from the Materials Project or the Crystallography Open Database and relaxing it with the learned potential PET-OMat"}, "defect_in_r²SCAN+rVV10": {"supercell_vectors_Å": [[-11.759, 0.017, -0.021], [3.539, -2.952, -10.849], [-3.71, -11.548, 0.007]], "the_16_nearest_atoms_from_the_guest_by_charge_Å": {"+1": [["S", 0.2, -2.66, 0.55], ["Se", -0.12, 0.14, 2.84], ["Se", 2.78, 0.23, 0.53], ["S", -0.68, 2.88, 0.67], ["Se", -2.98, 0.1, 0.65], ["Ge", -1.77, -0.91, -2.39], ["Ge", 0.56, 1.91, -2.4], ["Se", 1.57, -1.29, -2.45], ["S", -1.83, 1.51, -2.7], ["Ge", -2.15, -3.13, 0.31], ["Ge", 2.78, 2.75, 0.32], ["Ge", -3.1, 2.64, 0.33], ["Ge", -0.24, 2.65, 3.12], ["Ge", -2.6, -0.24, 3.21], ["Ge", 0.7, -2.98, 2.92], ["Ge", 3.21, -0.15, 3.03]]}}}, "notes": {"on all the methods": ["Charges from +1 to −1 were calculated, in a supercell of 64 atoms whose images lie 11.8 Å apart. There, at one mean-value k-point, away from Γ, VASP relaxed 37 defect structures with PBEsol, and then, with r²SCAN+rVV10, the best at each charge that the defect held. A relaxation stops, often at its first step in the second functional, once it is predicted to gain under 4 meV more in the first or 8 meV in the second (16 after its first step), and that gain is counted. One that runs out of steps may have up to 50 meV left. The size correction (after Kumagai and Oba) uses a static permittivity of 17 to 22 by axis. Of the structures in PBEsol, 4 began from random distortions on the reported site, at a charge of +1. Where PBEsol left other forms near the best there, the lowest few were relaxed in r²SCAN+rVV10 too. That stage found no clearly lower state that is counted. Each of three sites of Ge had its own search through the charges. The numbers here are for the site Ge2, on which the defect costs least in r²SCAN+rVV10, to within 0.05 eV, at a charge of +1. Of the four sites that Ge has, only three were calculated.", "The 4f electrons of Er are held in the core, so any band edge, level or trapping that they would bring is left out. At a charge of −1 the extra electrons spread widely from each of the search's usual starting structures that settled in PBEsol, whose conduction band lies too low. So four distorted starting structures were relaxed again at a k-point where that band lies 0.48 eV higher. None gave a settled structure with those electrons localised in the gap. A DX centre isn't ruled out.", "The levels on the other sites are only for information, and are from r²SCAN+rVV10's energies in the first supercell, counted from HSE06's valence-band top. On Ge3 it costs 0.09 eV more in mid-gap, and has (+1/0) shallow, about 0.011 eV from the conduction-band bottom by a hydrogen-like model. On Ge1 it costs 0.07 eV more in mid-gap, and has (+1/0) shallow, about 0.011 eV from the conduction-band bottom by a hydrogen-like model.", "Only the nearest neighbours are listed, so longer bonds may be left out.", "An element's sites are numbered in the order in which the structure lists them.", "Every value leaves out spin–orbit coupling, which in r²SCAN+rVV10 hardly changes the host's gap.", "The host was relaxed with its symmetry kept. On a coarser k-mesh that both codes took, VASP's gap with the supercell's PAW files differs from our DFT code's in HSE06 by −0.006 eV (−0.4%), and in DD-RSH-CAM by +0.026 eV (+1.8%).", "DD-RSH-CAM's share of exact exchange comes from the electronic permittivity in r²SCAN, and wasn't made self-consistent. Fitted to the screening in the random-phase approximation on r²SCAN's bands, its inverse range is 1.24 Å⁻¹.", "The search can still miss a lower structure. In 91 settled defects of a random sample, twelve further random starting structures at each charge that they held lowered the least energy at some Fermi level by over 0.1 eV in 11, in r²SCAN's first supercell. The median of those falls was 0.4 eV (17% of the gap), and the largest 1.9 eV. Counting unstable charges too, 27 of 424 states fell by over 0.1 eV. This record's values include no such further random structures.", "To scale any error here, 0.1 eV is 6.9% of this crystal's gap in HSE06. The tests and other runs of ours that the methods' notes cite mostly used earlier builds of the programs."], "on r²SCAN+rVV10": ["Aligned by the mean electrostatic potential, HSE06's valence-band top lies 0.16 eV below r²SCAN+rVV10's, and its conduction-band bottom 0.19 eV above r²SCAN+rVV10's, whose gap is 1.10 eV with the supercell's settings. Unless it is said below, a deep level stays put while those edges move, so its depth changes by that edge's shift.", "With r²SCAN+rVV10, VASP also relaxed the states that are stable or nearly so in a larger supercell, of 144 atoms whose images lie 15.6 Å apart, and corrected them likewise. That changed their energies by −0.05 eV at +1. In that cell they and the perfect crystal were last relaxed with four k-points in place of one, which by itself changed their energies by up to 0.03 eV. The results include those changes, while the structures are the first cell's. Any other charge takes the change of the nearest one that was repeated. Counting from the valence-band top, the first cell alone gave (+1/0) shallow, about 0.011 eV from the conduction-band bottom by a hydrogen-like model.", "The level (+1/0) is shallow: no deeper state of its electron was found by a search that began in PBEsol, and a hydrogen-like model with a calculated band mass of 0.28 free-electron masses binds it by roughly 0.011 eV.", "At a charge of +1, it has 2 S at 2.72 to 3.04 Å, 4 Se at 2.84 to 3.18 Å and 2 Ge at 3.12 Å, where Ge had 1 S at 2.44 Å and 3 Se at 2.56 to 3.37 Å, and lies 0.5 Å off the site.", "These energies put the crystal 31 meV per atom above its competing phases of other formulas, so it is taken as level with them, which narrows the chemical potentials' range or fixes them.", "The chemical potentials rest on energies at 0 K in r²SCAN+rVV10, by our DFT code, of the elements, the host and any competing phases, each relaxed within its symmetry and searched for lower magnetic states in small cells. Those phases were picked from lists of known and predicted crystals by earlier calculations and learned potentials' estimates, so one may have been missed. Unmeasured cells that seem to be only the host with a little of the guest weren't counted.", "In our DFT code's runs too the 4f electrons of Er were held in the core, which can put a potential that is counted from the metal some tenths of an eV off."], "on HSE06": ["Our DFT code then relaxed the perfect cell and two of the defect's structures in HSE06, on the same lattice but without dispersion forces. The perfect cell's atoms moved by up to 0.02 Å, which gained 0.02 eV, and the defect's structures were given the same moves beforehand. The valence-band top and the gap of 1.47 eV are HSE06's by our DFT code for the crystal's own cell, whose atoms were relaxed likewise, but on a k-mesh and with its symmetry kept. That widened the gap by 0.01 eV.", "At each structure's end our DFT code searched for a lower electronic state, with the net spin free. The atoms were held in that search, so it can miss a state that is lower only once they have moved. For the states that count it found none more than 0.03 eV lower.", "With r²SCAN+rVV10, VASP also relaxed the states that are stable or nearly so in a larger supercell, of 144 atoms whose images lie 15.6 Å apart, and corrected them likewise. That changed their energies by −0.05 eV at +1. In that cell they and the perfect crystal were last relaxed with four k-points in place of one, which by itself changed their energies by up to 0.03 eV. HSE06 wasn't run in that cell, and its energies at those charges are given the same changes. Any other charge takes the change of the nearest one that was repeated.", "As the Fermi level rises through the gap, the defect's charge goes from +1 to 0. (+1/0) is shallow: no deeper state of its electron was found, and a hydrogen-like model with a calculated band mass of 0.28 free-electron masses binds it by roughly 0.011 eV. No negative state was found to be stable in the gap.", "Counting from the valence-band top, the study from r²SCAN+rVV10's energies, in HSE06's gap of 1.46 eV on r²SCAN's structure, has (+1/0) shallow, about 0.011 eV from the conduction-band bottom by a hydrogen-like model.", "At a charge of +1, it has 2 S at 2.73 to 3.06 Å, 4 Se at 2.83 to 3.17 Å and 2 Ge at 3.15 Å, where Ge had 1 S at 2.44 Å and 3 Se at 2.55 to 3.37 Å, and lies 0.4 Å off the site.", "In HSE06 some of the charge is in a band at a charge of 0, so that state is left out.", "The defect's own relaxation in HSE06 gained 0.02 eV at +1.", "These further numbers aren't settled. A state at a charge of 0 isn't counted, since some of the charge is in a band. If it is counted, then by HSE06's own states, at +1 and 0, (+1/0) lies 0.08 eV below the conduction-band bottom. The energy of so spread an electron depends on the cell. At its one k-point, the perfect crystal's lowest empty level lies 0.14 eV above the conduction-band bottom, and the electron gains up to 0.09 eV by exchange with itself.", "A shallow level's depth isn't the hybrid's own, since the model takes the mass and permittivity that the study in r²SCAN used."], "on DD-RSH-CAM": ["Our DFT code then relaxed the perfect cell and two of the defect's structures in DD-RSH-CAM, on the same lattice but without dispersion forces. The perfect cell's atoms moved by up to 0.02 Å, which gained 0.01 eV, and the defect's structures were given the same moves beforehand. The valence-band top and the gap of 1.41 eV are DD-RSH-CAM's by our DFT code for the crystal's own cell, whose atoms were relaxed likewise, but on a k-mesh and with its symmetry kept. That hardly changed the gap. DD-RSH-CAM's share of exact exchange falls from 100% at short range to 8% at long range, which is the inverse of the crystal's electronic permittivity, and is half way between at 0.4 Å.", "At each structure's end our DFT code searched for a lower electronic state, with the net spin free. The atoms were held in that search, so it can miss a state that is lower only once they have moved. For the states that count it found none more than 0.03 eV lower.", "With r²SCAN+rVV10, VASP also relaxed the states that are stable or nearly so in a larger supercell, of 144 atoms whose images lie 15.6 Å apart, and corrected them likewise. That changed their energies by −0.05 eV at +1. In that cell they and the perfect crystal were last relaxed with four k-points in place of one, which by itself changed their energies by up to 0.03 eV. DD-RSH-CAM wasn't run in that cell, and its energies at those charges are given the same changes. Any other charge takes the change of the nearest one that was repeated.", "As the Fermi level rises through the gap, the defect's charge goes from +1 to 0. (+1/0) is shallow: no deeper state of its electron was found, and a hydrogen-like model with a calculated band mass of 0.28 free-electron masses binds it by roughly 0.011 eV. No negative state was found to be stable in the gap.", "Counting from the valence-band top, the study from r²SCAN+rVV10's energies, in HSE06's gap of 1.5 eV, has (+1/0) shallow, about 0.011 eV from the conduction-band bottom by a hydrogen-like model.", "At a charge of +1, it has 2 S at 2.73 to 3.06 Å, 4 Se at 2.85 to 3.17 Å and 2 Ge at 3.15 Å, where Ge had 1 S at 2.44 Å, 3 Se at 2.56 to 3.36 Å and 1 Ge at 3.35 Å, and lies 0.5 Å off the site.", "In DD-RSH-CAM some of the charge is in a band at a charge of 0, so that state is left out.", "The defect's own relaxation in DD-RSH-CAM gained 0.03 eV at +1.", "These further numbers aren't settled. A state at a charge of 0 isn't counted, since some of the charge is in a band. If it is counted, then by DD-RSH-CAM's own states, at +1 and 0, (+1/0) lies 0.12 eV below the conduction-band bottom. The energy of so spread an electron depends on the cell. At its one k-point, the perfect crystal's lowest empty level lies 0.14 eV above the conduction-band bottom, and the electron gains up to 0.13 eV by exchange with itself.", "A shallow level's depth isn't the hybrid's own, since the model takes the mass and permittivity that the study in r²SCAN used."]}, "run_times": ["HSE06 single point, with a search for lower states, in our DFT code (64 atoms): 905 s on 8 vCPUs (Intel Xeon).", "HSE06 relaxation, with a search for lower states, in our DFT code, 3 runs (64 atoms): 306 to 878 s each on 8 vCPUs (AMD EPYC, Intel Xeon).", "HSE06 band edges of the host in our DFT code, 2 runs (16 atoms): 121 to 133 s each on 16 vCPUs (Intel Xeon).", "HSE06 relaxation of the host's own cell in our DFT code (16 atoms): 236 s on 8 vCPUs (Intel Xeon).", "DD-RSH-CAM single point, with a search for lower states, in our DFT code (64 atoms): 1,191 s on 8 vCPUs (Intel Xeon).", "DD-RSH-CAM relaxation, with a search for lower states, in our DFT code, 3 runs (64 atoms): 630 to 1,229 s each on 8 vCPUs (AMD EPYC, Intel Xeon).", "DD-RSH-CAM band edges of the host in our DFT code, 2 runs (16 atoms): 198 to 214 s each on 16 vCPUs (Intel Xeon).", "DD-RSH-CAM relaxation of the host's own cell in our DFT code (16 atoms): 495 s on 8 vCPUs (Intel Xeon).", "HSE06 single point of a reference in our DFT code, 2 runs (2 atoms): 21 to 37 s each on 8 vCPUs (AMD EPYC).", "r²SCAN+rVV10 single point, with a search for lower states, in our DFT code, 2 runs (64 atoms): 64 to 125 s each on 8 vCPUs (AMD EPYC, Intel Xeon).", "r²SCAN+rVV10 single point of a reference in our DFT code, 2 runs (2 atoms): 5 to 6 s each on 8 vCPUs (AMD EPYC, Intel Xeon)."]}